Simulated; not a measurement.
{"formula": "BaGaAlTe4", "space_group": "P4/nbm", "property": "spin–orbit splittings at the band edges", "method": {"name": "r²SCAN with spin–orbit coupling", "program": "dft", "known_error": "In our tests on 11 semiconductors with no atom heavier than tellurium, r²SCAN's split-off energies were typically 5% under the measured ones (in Carrier and Wei, arXiv:cond-mat/0403409), while its gaps are usually too narrow, and its spin splittings have had only one test against measurement (Sakano et al., arXiv:1205.3005)."}, "notes": ["The bands, and so the gap, were made self-consistent with spin–orbit coupling, with no atom moved.", "The crystal has an inversion, which with time reversal keeps every level twofold, so no band's spins are split.", "The remaining notes are on the crystal's structure and ground state.", "The gap in r²SCAN+rVV10 is typically 20 to 30% too narrow, by our tests.", "With spin–orbit coupling a gap in r²SCAN+rVV10 is usually too narrow, so it needn't be nearer the real one than the gap without."], "caution": "Some of these results are doubtful; see the notes after them.", "structure": {"origin_choice": 2, "cell": {"a": 8.511, "c": 6.724}, "sites": [["Ba", "2a", 0.25, 0.25, 0], ["Ga", "2c", 0.75, 0.25, 0], ["Al", "2d", 0.75, 0.25, 0.5], ["Te", "8m", 0.0812, 0.9188, 0.2525]], "relaxed_in": "r²SCAN+rVV10", "starting_structure": "a calculated one, made by putting other elements into a structure from the Materials Project or the Crystallography Open Database and relaxing it with the learned potential PET-OMat"}, "values": {"r²SCAN_gap_without_the_coupling_eV": 1.33, "r²SCAN_gap_with_the_coupling_eV": 1.09, "valence_top_at": "Γ", "conduction_bottom_at": "Γ", "valence_spin_splitting_meV": 0, "valence_spin_splitting_coefficient_α_eV_Å": 0, "conduction_spin_splitting_meV": 0, "conduction_spin_splitting_coefficient_α_eV_Å": 0}, "ground_state": {"method": "r²SCAN+rVV10", "program": "dft", "energy_above_hull_meV_per_atom": 0, "magnetic_order": "none"}, "notes_on_the_results": {"notes": ["Without the coupling, the valence edge at Γ has three levels within 58 meV. With it, the second pair of levels there lies 31 meV lower than the first, and the third 554 meV lower. The closest fit to one threefold level has a split-off energy of 537 meV. That doesn't count as a value, since without the coupling another level lies only 262 meV beyond them, and may be among those pairs.", "Without the coupling, the conduction edge isn't a threefold level that lies clear of the other bands, so it gets no split-off energy."]}, "run_times": {"this_property": ["r²SCAN single point, 2 runs (14 atoms): 13 s (24 k-points) and 21 s (72 k-points) on 4 vCPUs (AMD EPYC).", "r²SCAN single point with band energies (14 atoms, 24 k-points, bands at 34 k-points): 16 s on 16 vCPUs (AMD EPYC).", "r²SCAN single point with band energies, 2 runs (14 atoms, 24 k-points): 19 s (bands at 11 k-points) and 19 s (bands at 8 k-points) on 4 vCPUs (AMD EPYC).", "r²SCAN+SOC single point with band energies (14 atoms, 24 k-points, with a search for the band edges over many further k-points): 22 s on 16 vCPUs (AMD EPYC).", "Together these used 15 vCPU-minutes."]}}